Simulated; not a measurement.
{"formula": "AuTiF6", "space_group": "C2/m", "property": "electric field gradients and quadrupole couplings", "method": {"name": "r²SCAN+U+rVV10 (U = 1.4 eV on Ti)", "program": "dft", "known_error": "These runs use the DFT code's usual PAW data, as the ground state did."}, "notes": ["The gradients are for atoms at rest. Vzz is the tensor's principal value of largest size. A coupling is the size of eQVzz/h, for the isotope's tabulated quadrupole moment Q (Stone, IAEA, INDC(NDS)-0833, 2021). A site's number counts its element's sites in the structure's order.", "Spin–orbit coupling is left out, which can move the gradients at and beside Au. In our tests it moved some heavy elements' by next to nothing, and Bi's in Bi₂Se₃ by over half.", "The gradients are those of the magnetic state, whose order, uneven filling of the orbitals or slight distortion can give a site a gradient or an asymmetry that the structure's symmetry forbids. Where it makes a site's atoms differ, the largest is given. An NQR line leaves out the hyperfine field of that order, which would split it.", "The remaining notes are on the crystal's structure and ground state.", "With spin–orbit coupling a gap in r²SCAN+U+rVV10 is usually too narrow, so it needn't be nearer the real one than the gap without.", "r²SCAN+U+rVV10 can choose the wrong magnetic order, or give one to a crystal that really has none."], "caution": "The crystal's structure or ground state is in some doubt; see the notes after the results.", "values": {"sites": {"Au": {"Vzz_1e21_V_per_m2": -20.2, "asymmetry": 0.17, "Vzz_axis": "at 88° to its shortest bond (to F)", "isotope": "197Au", "quadrupole_coupling_size_MHz": 268, "highest_NQR_line_MHz": 134}, "Ti": {"Vzz_1e21_V_per_m2": -8.26, "asymmetry": 0.01, "isotope": "49Ti", "quadrupole_coupling_size_MHz": 49.3, "highest_NQR_line_MHz": 10.6}, "F1": {"Vzz_1e21_V_per_m2": 3.24, "asymmetry": 0.69}, "F2": {"Vzz_1e21_V_per_m2": 14.0, "asymmetry": 0.15}}}, "structure": {"cell": {"a": 8.039, "b": 5.709, "c": 5.096, "beta": 112.02}, "sites": [["Au", "2a", 0, 0, 0], ["Ti", "2d", 0, 0.5, 0.5], ["F", "4i", 0.279, 0, 0.5198], ["F", "8j", 0.0809, 0.2662, 0.7878]], "relaxed_in": "r²SCAN+U+rVV10 (U = 1.4 eV on Ti)", "starting_structure": "a calculated one from the Alexandria database"}, "ground_state": {"method": "r²SCAN+U+rVV10", "program": "dft", "energy_above_hull_meV_per_atom": 54, "magnetic_order": "antiferromagnetic"}, "notes_on_the_results": {"notes": ["By Löwdin's projections in the DFT code, Au's d orbitals hold 9.19 electrons, and dxy + dx²−y² − (dxz + dyz)/2 − dz² is −0.63, with z along the axis of Vzz. These counts move charge from anions to cations, so they compare only between sites with like neighbours, and to about 0.03 electron. A positive imbalance makes Vzz more positive, but uneven p orbitals, which aren't counted, often outweigh it.", "The gradient at Au is less sure than the known error says. Those of linear gold(I) were 11 to 38% too small, and those of square-planar gold(III) up to 1.9 mm/s off, most of all where the measured one is near zero.", "The remaining notes are on the crystal's structure and ground state.", "The crystal has moments on Au, which has no U, and in our tests on such compounds the gap in r²SCAN+U+rVV10 was typically a third of HSE06's."]}, "run_times": {"this_property": ["r²SCAN+U+rVV10 single point with electric field gradients (16 atoms, 192 k-points, spin-polarised): 75 s on 4 vCPUs (Intel Xeon).", "r²SCAN+U+rVV10 single point (16 atoms, 192 k-points, spin-polarised): 21 s on 16 vCPUs (AMD EPYC).", "Together these used 11 vCPU-minutes."]}}